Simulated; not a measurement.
{"formula": "CsI3", "space_group": "Pnma", "property": "refractive index and optical absorption", "method": {"name": "r²SCAN+rVV10 by independent particles, moved to HSE06's gap, without excitons, local fields, phonons or spin–orbit coupling", "program": "dft", "known_error": "In our tests on 54 crystals with direct gaps over 1.2 eV, it missed the refractive index measured below the gap by 3% on average, while Abbe numbers were about a quarter too high, and absorption near the edge was often only half the measured."}, "notes": ["Local fields, which are strong in a molecule or a molecular ion, would lower the index most along its bonds, and can halve the birefringence. If p, d or f levels of I form a band edge, spin–orbit coupling mixes them, which can brighten a weak or forbidden transition, though not one that parity forbids, and can shrink the spread between polarisations.", "The onsets share the error of HSE06's gap. In our tests on 150 semiconductors to which it gave 1 to 4 eV, HSE06 missed the measured gap by 0.3 eV on average, and was up to about 1 eV too narrow in ionic ones.", "Coordinates of k are in the reciprocal axes of the conventional cell.", "The remaining notes are on the crystal's structure and ground state.", "The gap of a halide in r²SCAN+rVV10 is typically 25 to 35% too narrow, by our tests.", "With spin–orbit coupling a gap in r²SCAN+rVV10 is usually too narrow, so it needn't be nearer the real one than the gap without."], "caution": "Some of these results are doubtful; see the notes after them.", "values": {"refractive_index_at_long_wavelengths": 2.27, "electronic_permittivity": 5.14, "refractive_index_at_589_nm": 2.57, "refractive_index_at_589_nm_by_polarisation": {"along a": 3.01, "along b": 1.84, "along c": 2.7}, "birefringence_at_long_wavelengths": 0.773, "birefringence_at_589_nm": 1.179, "abbe_number": 4.0, "onset_of_direct_absorption_at_1_per_μm_eV": 2.76, "onset_above_band_gap_eV": 0.1, "onset_of_direct_absorption_at_10_per_μm_eV": 2.81, "direct_absorption_at_589_nm_per_μm": 0, "efficiency_of_an_ideal_solar_cell_0.5_μm_thick_by_direct_absorption_percent": 7.4}, "structure": {"cell": {"a": 10.94, "b": 6.756, "c": 10.054}, "sites": [["Cs", "4c", 0.1724, 0.25, 0.0316], ["I", "4c", 0.1246, 0.25, 0.5486], ["I", "4c", 0.3368, 0.25, 0.3562], ["I", "4c", 0.4274, 0.25, 0.7613]], "relaxed_in": "r²SCAN+rVV10", "starting_structure": "a measured one from the Crystallography Open Database"}, "ground_state": {"method": "r²SCAN+rVV10", "program": "dft", "energy_above_hull_meV_per_atom": 0, "magnetic_order": "none"}, "notes_on_the_results": {"notes": ["Every transition is moved up by 0.63 eV, which makes the least direct gap 2.76 eV, as in HSE06. The band gap in HSE06 is 2.66 eV, and without phonons nothing is absorbed between the two.", "The transition across r²SCAN+rVV10's least direct gap, at a point near k = (0.32, 0, 0.09), is weak: its Kane energy 2|p|²/m is 0.17 eV, as a mean over polarisations (0.41 along a, 0.00 along b and 0.12 along c). The first transition at that point whose mean Kane energy is 1 eV or more lies 0.63 eV higher. But absorption is strong just above that gap, so the transition across the least direct gap doesn't describe the edge.", "Some polarisation reaches 1 per μm at 2.76 eV, and at 2.94 eV all of them do, a spread of 0.17 eV. By axis, it is first reached at 2.76 eV along a, 2.94 eV along b and 2.76 eV along c.", "Up to 10 eV, the mean ε₂, smoothed, has peaks of 20 at 3.6 eV and 5.3 at 8.0 eV.", "Sunlight (AM1.5G) offers 4.4 mA/cm² above the band gap of 2.66 eV, of which a film 500 nm thick on a mirror, with no reflection at its front, absorbs 3.4 by direct transitions. With only the radiative loss of a perfect absorber with that gap, a film's efficiency would be 7.4%.", "Spin–orbit coupling, which is left out, narrows the least direct gap by 0.26 eV, and may move the onsets by as much. The Abbe number would be lower, with the edge so near to blue light."]}, "run_times": {"this_property": ["HSE06 single point with band energies (16 atoms, 16 k-points, bands at 3 k-points): 44 s on 32 vCPUs (Intel Xeon).", "r²SCAN+rVV10 single point with independent-particle optics (16 atoms, 24 k-points, 121 empty bands): 6.1 min on 16 vCPUs (AMD EPYC).", "r²SCAN+rVV10 single point with independent-particle optics (16 atoms, 24 k-points, 1 k-point for the optics, 38 empty bands): 63 s on 4 vCPUs (AMD EPYC).", "Together these used 2.1 vCPU-hours."]}}